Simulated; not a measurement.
{"formula": "Ba2GaHP4O14", "space_group": "P-1", "property": "band gap under pressure", "method": {"name": "r²SCAN, from cells of slightly less and more volume with the shape and atoms relaxed, at 0 K", "program": "dft", "known_error": "In our tests of r²SCAN on nine mostly stiff crystals without moments, the gap's dE/d ln V was on average 1.0 eV from the measured one and its dE/dP 7 meV per GPa, though a soft crystal's error per GPa can be many times that."}, "notes": ["The remaining notes are on the crystal's structure and ground state.", "The gap in r²SCAN is typically 20 to 30% too narrow, by our tests."], "structure": {"cell": {"a": 4.796, "b": 7.635, "c": 8.546, "alpha": 107.99, "beta": 97.06, "gamma": 106.26}, "sites": [["Ba", "2i", 0.1582, 0.4728, 0.7411], ["Ga", "1a", 0, 0, 0], ["H", "1b", 0, 0, 0.5], ["P", "2i", 0.3757, 0.1698, 0.375], ["P", "2i", 0.4491, 0.8165, 0.1383], ["O", "2i", 0.1546, 0.1482, 0.4888], ["O", "2i", 0.2235, 0.1316, 0.8682], ["O", "2i", 0.2552, 0.2031, 0.2158], ["O", "2i", 0.2559, 0.8387, 0.9945], ["O", "2i", 0.3317, 0.671, 0.5304], ["O", "2i", 0.3357, 0.6119, 0.1401], ["O", "2i", 0.4176, 0.9586, 0.3131]], "relaxed_in": "r²SCAN", "starting_structure": "a measured one from the Crystallography Open Database"}, "values": {"gap_slope_with_pressure_meV_per_GPa": 85.2, "gap_slope_with_log_volume_eV": -5.31, "least_direct_gap_slope_with_log_volume_eV": -6.25, "hydrostatic_bulk_modulus_GPa": 62.3}, "ground_state": {"method": "r²SCAN", "program": "dft", "energy_above_hull_meV_per_atom": 0, "band_gap_eV": 6.16, "magnetic_order": "none"}, "notes_on_the_results": {"notes": ["With 2% less and more volume (steps of 0.02 in ln V), and the shape and atoms relaxed, the pressure changes by +1.31 and −1.18 GPa, which is a bulk modulus of 62.3 GPa. Each 1% of volume changes a by 0.28%, b by 0.61% and c by 0.26%, and the angles too.", "The r²SCAN gap changes by +105 meV when squeezed and by −107 meV when stretched, so dE/d ln V is −5.31 eV and dE/dP is 85.2 meV per GPa.", "The least direct gap changes by +125 meV when squeezed and by −125 meV when stretched, so its dE/d ln V is −6.25 eV and its dE/dP is 100.3 meV per GPa."]}, "run_times": {"this_property": ["r²SCAN relaxation in a fixed cell, 9 runs (22 atoms, 160 k-points): from 22 s (2 steps) to 54 s (6 steps) on 16 vCPUs (AMD EPYC), summing to 6.8 min.", "r²SCAN single point with band energies, 3 runs (22 atoms, 40 k-points, bands at 83 k-points): 13 to 17 s each on 16 vCPUs (AMD EPYC), summing to 46 s.", "Together these used 2.0 vCPU-hours."]}}